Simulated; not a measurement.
{"formula": "MgH2P2O6·4H2O", "space_group": "P-1", "property": "phonon spectrum", "method": {"name": "harmonic phonons by finite displacements in r²SCAN+rVV10", "program": "The DFT code for the forces and phonopy 4.13 for the interpolation, with our own scripts for the force constants and sums", "known_error": "In our tests of r²SCAN on insulators without moments, the highest optical frequency at Γ, without any longitudinal shift, was typically 1.3% from the measured one (91 crystals) and the entropy at 298 K 1.2% (62), with nine in ten within about 6 and 4%, but one soft polar mode was 30% too low."}, "notes": ["The force constants are from frozen waves at 8 distinct wavevectors, on a superlattice that is at least 10 Å across.", "The LO–TO splitting is from Born charges and ε∞ found by perturbation theory with r²SCAN.", "The optical frequencies at Γ are without the shift of the longitudinal modes.", "The sums over the modes are given whether or not the crystal survives to each temperature, and leave out anharmonicity and thermal expansion.", "An instability between the calculated wavevectors could be missed, as could a weak one to a uniform strain.", "The Debye temperature is that of a Debye spectrum with the same mean frequency, and can lie far from the usual one, which rests on the sound waves.", "Wavevectors q are in the reciprocal axes of the conventional cell.", "The remaining notes are on the crystal's structure and ground state.", "The gap in r²SCAN+rVV10 is typically 20 to 30% too narrow, by our tests."], "caution": "Some of these results are doubtful; see the notes after them.", "values": {"has_imaginary_modes": false, "highest_frequency_cm-1": 3679, "optical_frequencies_at_gamma_cm-1": [76, 105, 106, 137, 138, 152, 157, 169, 198, 199, 210, 213, 235, 238, 250, 278, 283, 285, 308, 325, 336, 390, 426, 430, 460, 468, 475, 483, 491, 530, 541, 566, 603, 616, 634, 655, 686, 693, 694, 715, 733, 777, 788, 791, 890, 919, 998, 1034, 1118, 1138, 1192, 1214, 1612, 1636, 1655, 1667, 3186, 3190, 3442, 3452, 3459, 3461, 3524, 3527, 3626, 3633], "highest_longitudinal_frequency_at_gamma_cm-1": 3679, "frequencies_at_zone_boundary_cm-1": {"q = (0, 1/2, 1/2)": [35, 45, 77, 84, 115, 121, 126, 135, 146, 146, 170, 184, 194, 207, 217, 225, 251, 253, 270, 274, 299, 324, 324, 337, 382, 431, 439, 459, 473, 476, 486, 496, 522, 562, 566, 596, 615, 654, 659, 668, 677, 725, 726, 762, 765, 784, 801, 905, 921, 999, 1034, 1116, 1140, 1212, 1216, 1616, 1635, 1660, 1662, 3187, 3190, 3445, 3451, 3464, 3467, 3516, 3547, 3625, 3665], "q = (1/2, 0, 0)": [44, 60, 71, 95, 131, 132, 149, 166, 169, 177, 181, 184, 202, 207, 220, 225, 234, 264, 272, 288, 301, 325, 329, 332, 377, 430, 441, 450, 459, 471, 475, 495, 535, 545, 590, 618, 625, 629, 640, 680, 696, 702, 724, 754, 771, 784, 787, 870, 921, 1091, 1098, 1105, 1132, 1176, 1185, 1621, 1622, 1664, 1668, 3217, 3255, 3452, 3453, 3459, 3489, 3517, 3548, 3627, 3631], "q = (0, 1/2, 0)": [52, 66, 81, 96, 106, 116, 119, 123, 143, 157, 162, 187, 200, 214, 217, 222, 257, 260, 261, 272, 298, 318, 330, 342, 370, 430, 449, 453, 455, 491, 500, 501, 532, 566, 577, 608, 613, 620, 679, 680, 701, 714, 724, 748, 764, 775, 816, 898, 921, 998, 1035, 1122, 1139, 1208, 1214, 1616, 1636, 1654, 1666, 3188, 3188, 3446, 3453, 3463, 3481, 3516, 3554, 3626, 3634], "q = (1/2, 1/2, 0)": [57, 92, 92, 98, 123, 138, 150, 156, 158, 171, 185, 197, 203, 210, 220, 233, 237, 244, 273, 283, 306, 314, 316, 347, 374, 431, 435, 446, 467, 472, 482, 487, 535, 555, 562, 597, 640, 649, 656, 682, 683, 697, 742, 745, 756, 788, 804, 874, 924, 1079, 1097, 1104, 1123, 1178, 1191, 1622, 1622, 1660, 1668, 3218, 3248, 3452, 3455, 3468, 3481, 3524, 3525, 3628, 3630], "q = (0, 0, 1/2)": [61, 66, 79, 92, 102, 112, 116, 127, 145, 164, 170, 190, 196, 200, 228, 238, 246, 254, 273, 278, 296, 316, 317, 340, 367, 420, 441, 465, 469, 487, 489, 490, 529, 555, 583, 606, 634, 645, 662, 679, 691, 714, 721, 725, 765, 776, 827, 895, 919, 999, 1034, 1113, 1140, 1192, 1273, 1613, 1636, 1660, 1664, 3186, 3192, 3443, 3458, 3461, 3468, 3522, 3542, 3629, 3662], "q = (1/2, 0, 1/2)": [64, 95, 97, 104, 120, 123, 147, 159, 163, 178, 182, 190, 195, 209, 216, 230, 250, 250, 276, 283, 298, 317, 326, 341, 371, 431, 434, 441, 462, 468, 476, 502, 533, 561, 583, 590, 620, 631, 671, 686, 691, 713, 730, 737, 767, 782, 797, 867, 926, 1084, 1092, 1099, 1131, 1185, 1198, 1621, 1621, 1664, 1666, 3222, 3243, 3449, 3454, 3461, 3477, 3516, 3548, 3632, 3641], "q = (1/2, 1/2, 1/2)": [69, 75, 81, 96, 124, 135, 140, 155, 163, 169, 180, 186, 208, 217, 222, 226, 243, 256, 273, 276, 303, 322, 326, 335, 378, 428, 430, 448, 468, 471, 477, 505, 532, 536, 588, 602, 641, 642, 651, 674, 681, 701, 706, 755, 781, 787, 797, 873, 926, 1072, 1099, 1105, 1123, 1177, 1192, 1621, 1621, 1665, 1666, 3223, 3238, 3454, 3456, 3462, 3479, 3522, 3528, 3630, 3638]}, "dispersion_cm-1": {"(ζ, 0, 0)": {"ζ = 0": [0, 0, 0, 76, 105, 107, 137, 138, 152, 157, 169, 198, 199, 210, 213, 237, 238, 252, 281, 283, 285, 308, 325, 336, 390, 429, 440, 468, 470, 475, 483, 495, 541, 564, 590, 603, 617, 634, 655, 686, 693, 695, 725, 733, 777, 788, 792, 894, 919, 1034, 1088, 1118, 1138, 1192, 1215, 1612, 1636, 1661, 1667, 3190, 3244, 3442, 3456, 3461, 3482, 3527, 3547, 3626, 3633], "ζ = 1/4*": [26, 44, 80, 100, 110, 118, 129, 160, 162, 168, 176, 188, 193, 206, 221, 229, 243, 255, 262, 288, 307, 309, 327, 334, 384, 434, 439, 448, 469, 471, 486, 494, 538, 552, 602, 604, 615, 635, 647, 682, 695, 699, 722, 749, 772, 783, 793, 880, 922, 1057, 1095, 1113, 1137, 1183, 1202, 1614, 1631, 1662, 1668, 3204, 3249, 3446, 3456, 3460, 3484, 3524, 3548, 3627, 3632], "ζ = 1/2": [44, 60, 71, 95, 131, 132, 149, 166, 169, 177, 181, 184, 202, 207, 220, 225, 234, 264, 272, 288, 301, 325, 329, 332, 377, 430, 441, 450, 459, 471, 475, 495, 535, 545, 590, 618, 625, 629, 640, 680, 696, 702, 724, 754, 771, 784, 787, 870, 921, 1091, 1098, 1105, 1132, 1176, 1185, 1621, 1622, 1664, 1668, 3217, 3255, 3452, 3453, 3459, 3489, 3517, 3548, 3627, 3631]}, "(0, ζ, 0)": {"ζ = 0": [0, 0, 0, 76, 105, 106, 137, 138, 152, 162, 170, 198, 203, 210, 213, 236, 238, 250, 283, 283, 285, 308, 336, 340, 390, 426, 431, 461, 468, 483, 486, 508, 541, 544, 600, 603, 630, 634, 655, 690, 693, 703, 724, 733, 777, 788, 806, 899, 919, 1000, 1034, 1127, 1138, 1192, 1226, 1616, 1636, 1655, 1667, 3186, 3190, 3442, 3457, 3461, 3484, 3527, 3542, 3626, 3633], "ζ = 1/4*": [32, 47, 71, 77, 104, 113, 131, 132, 141, 160, 175, 182, 204, 209, 215, 232, 250, 254, 266, 280, 301, 310, 327, 342, 381, 430, 436, 455, 466, 488, 492, 505, 536, 558, 577, 603, 622, 650, 660, 671, 702, 712, 724, 742, 772, 778, 812, 899, 920, 999, 1035, 1125, 1139, 1198, 1222, 1616, 1636, 1655, 1666, 3187, 3190, 3444, 3457, 3460, 3483, 3521, 3549, 3626, 3634], "ζ = 1/2": [52, 66, 81, 96, 106, 116, 119, 123, 143, 157, 162, 187, 200, 214, 217, 222, 257, 260, 261, 272, 298, 318, 330, 342, 370, 430, 449, 453, 455, 491, 500, 501, 532, 566, 577, 608, 613, 620, 679, 680, 701, 714, 724, 748, 764, 775, 816, 898, 921, 998, 1035, 1122, 1139, 1208, 1214, 1616, 1636, 1654, 1666, 3188, 3188, 3446, 3453, 3463, 3481, 3516, 3554, 3626, 3634]}, "(0, 0, ζ)": {"ζ = 0": [0, 0, 0, 76, 105, 108, 137, 139, 152, 158, 172, 198, 199, 210, 213, 237, 238, 256, 278, 283, 285, 308, 336, 347, 390, 427, 432, 463, 468, 478, 483, 493, 534, 541, 603, 606, 631, 634, 655, 688, 693, 698, 729, 733, 777, 788, 806, 894, 919, 999, 1034, 1118, 1138, 1192, 1275, 1612, 1636, 1657, 1667, 3186, 3190, 3442, 3458, 3461, 3468, 3527, 3531, 3626, 3671], "ζ = 1/4*": [34, 46, 70, 87, 104, 107, 128, 135, 141, 152, 179, 186, 198, 208, 221, 238, 243, 255, 274, 284, 295, 305, 328, 343, 379, 425, 436, 463, 471, 481, 486, 492, 531, 547, 591, 609, 634, 636, 657, 685, 693, 704, 728, 729, 770, 779, 820, 895, 919, 999, 1034, 1116, 1139, 1192, 1274, 1612, 1636, 1658, 1666, 3186, 3191, 3443, 3457, 3461, 3468, 3524, 3538, 3627, 3667], "ζ = 1/2": [61, 66, 79, 92, 102, 112, 116, 127, 145, 164, 170, 190, 196, 200, 228, 238, 246, 254, 273, 278, 296, 316, 317, 340, 367, 420, 441, 465, 469, 487, 489, 490, 529, 555, 583, 606, 634, 645, 662, 679, 691, 714, 721, 725, 765, 776, 827, 895, 919, 999, 1034, 1113, 1140, 1192, 1273, 1613, 1636, 1660, 1664, 3186, 3192, 3443, 3458, 3461, 3468, 3522, 3542, 3629, 3662]}}, "density_of_states": {"bin_width_cm-1": 200, "percent_of_modes": [19, 18, 15, 16, 4, 7, 1, 0, 6, 0, 0, 0, 0, 0, 0, 1, 2, 9, 3]}, "mean_frequency_cm-1": 988, "mean_frequency_by_element_cm-1": {"Mg": 326, "H": 1670, "P": 594, "O": 450}, "debye_temperature_of_the_mean_frequency_K": 1894, "widest_gap_cm-1": 1517, "branch_groups": [{"branches": 24, "range_cm-1": [0, 350], "kinetic_energy_percent": {"O": 78}}, {"branches": 1, "range_cm-1": [367, 390], "kinetic_energy_percent": {"O": 85, "H": 10}}, {"branches": 22, "range_cm-1": [420, 827], "kinetic_energy_percent": {"H": 61, "O": 25}}, {"branches": 2, "range_cm-1": [867, 927], "kinetic_energy_percent": {"O": 67, "P": 28}}, {"branches": 4, "range_cm-1": [998, 1140], "kinetic_energy_percent": {"H": 44, "O": 39, "P": 17}}, {"branches": 2, "range_cm-1": [1176, 1275], "kinetic_energy_percent": {"O": 53, "P": 39}}, {"branches": 2, "range_cm-1": [1612, 1637], "kinetic_energy_percent": {"H": 93}}, {"branches": 2, "range_cm-1": [1654, 1668], "kinetic_energy_percent": {"H": 93}}, {"branches": 2, "range_cm-1": [3185, 3257], "kinetic_energy_percent": {"H": 94}}, {"branches": 4, "range_cm-1": [3442, 3492], "kinetic_energy_percent": {"H": 95}}, {"branches": 2, "range_cm-1": [3515, 3567], "kinetic_energy_percent": {"H": 93}}, {"branches": 2, "range_cm-1": [3625, 3679], "kinetic_energy_percent": {"H": 94}}], "zero_point_energy_meV_per_atom": 183.7, "vibrational_free_energy_meV_per_atom": {"50 K": 184, "100 K": 182, "200 K": 176, "298 K": 166, "600 K": 108, "1000 K": -11}, "vibrational_entropy_J_per_K_mol_atoms": {"50 K": 0.9, "100 K": 3.3, "200 K": 8.3, "298 K": 12.8, "600 K": 23.6, "1000 K": 33.3}, "isochoric_heat_capacity_J_per_K_mol_atoms": {"50 K": 1.9, "100 K": 5.0, "200 K": 9.7, "298 K": 12.9, "600 K": 17.7, "1000 K": 20.3}, "isochoric_specific_heat_at_298_K_J_per_g_K": 1.16, "mean_on_site_force_constant_N_per_m": {"Mg": 187, "H": 260, "P": 933, "O": 466}, "rms_displacement_along_one_axis_at_298_K_Å": null, "rms_displacement_along_one_axis_at_0_K_Å": null, "rms_displacement_by_axis_at_298_K_Å": null}, "structure": {"cell": {"a": 5.077, "b": 6.478, "c": 7.066, "alpha": 112.04, "beta": 98.59, "gamma": 98.15}, "sites": [["Mg", "1a", 0, 0, 0], ["H", "2i", 0.2303, 0.3314, 0.8964], ["H", "2i", 0.2431, 0.4455, 0.1408], ["H", "2i", 0.3136, 0.8692, 0.261], ["H", "2i", 0.372, 0.2892, 0.5696], ["H", "2i", 0.5178, 0.0316, 0.2027], ["P", "2i", 0.0612, 0.6728, 0.5095], ["O", "2i", 0.1381, 0.8358, 0.7358], ["O", "2i", 0.1983, 0.2881, 0.6182], ["O", "2i", 0.2272, 0.3018, 0.021], ["O", "2i", 0.2799, 0.6751, 0.3857], ["O", "2i", 0.3249, 0.9709, 0.1886]], "relaxed_in": "r²SCAN+rVV10", "starting_structure": "a measured one from the Crystallography Open Database"}, "ground_state": {"method": "r²SCAN+rVV10", "program": "dft", "energy_above_hull_meV_per_atom": 37, "magnetic_order": "none"}, "notes_on_the_results": {"notes": ["No mode is imaginary at the wavevectors that were calculated. Between them the interpolation dips to 7i cm⁻¹ in a few modes, which is probably its own error.", "The zone's boundary is listed only where a wave doubles the cell. The softest mode there has 63% of its kinetic energy on O, 23% on P and 11% on Mg, and moves the atoms mostly along a.", "The displacements are unsettled and may be far off, and the sums at 50 to 200 K are less sure than the rest, since they rest on the longest waves, which the interpolation makes too soft.", "The dispersion's lines are in the reciprocal axes of the conventional cell, and run from Γ up to the wave that doubles the primitive cell. A point with * is interpolated, which is least sure for the lowest branches, and can make a real mode imaginary. At ζ = 0 the longitudinal modes have their shift for that direction. Here the interpolation may well make the lowest modes too soft."]}, "run_times": {"this_property": ["r²SCAN+rVV10 single point, 325 runs: from 6 s (23 atoms, 64 k-points) to 17 s (46 atoms, 32 k-points) on 16 vCPUs (AMD EPYC), summing to 59 min.", "r²SCAN DFPT permittivity and Born charges with their ground state (23 atoms, 45 k-points, further k-points of its own for the field's response): 13 s on 16 vCPUs (AMD EPYC).", "phonopy, phonon spectrum and thermal properties from given force constants (23 atoms): 14 s on 4 vCPUs (AMD EPYC).", "phonopy, phonon density of states from given force constants (23 atoms): 7 s on 4 vCPUs (AMD EPYC).", "phonopy, phonon dispersion from given force constants (23 atoms): 2 s on 4 vCPUs (AMD EPYC).", "Together these used 16 vCPU-hours."]}}